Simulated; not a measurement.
{"formula": "Sc4Au2ZnGa", "space_group": "R-3m", "property": "optical response and colour of a metal", "method": {"name": "r²SCAN", "program": "dft", "known_error": "In our tests on 21 metals, its reflectance near 633 nm missed the measured one by 4 percentage points in the median, but by 19 to 28 in copper, TiN and AuAl₂, and in an earlier test by 38 in VN."}, "notes": ["The spectrum is that of independent particles, without local fields or spin–orbit coupling. The free electrons' damping isn't calculated, but taken as 0.1 eV. The transitions between bands are smeared by 0.1 eV, and their lifetimes, which would smooth peaks and dips, are left out.", "A reflectance is a flat surface's at normal incidence, and the colour is that of its mirror reflection in daylight. They and ε are means over polarisations. The film is free-standing and has that mean ε, and the sunlight is AM1.5G. The sphere is far smaller than the wavelength, and a value for a range is a mean over photon energy. The dip is the lowest clear local minimum from 390 to 750 nm, and its place is only rough.", "r²SCAN puts the filled d bands of Au too high, so any transitions from them begin too low, in a true metal by some tenths of an eV.", "The lowest plasmon is taken as the first energy at which ε₁ rises through zero with an ε₂ under 2, or under 5 if that zero is sharp. The strongest peak of energy loss can lie far higher. Over 8 eV ε₁ often grazes zero, so the plasmon can be many eV wide, and another zero could have counted. Its energy hasn't been tested against measurement."], "values": {"unscreened_plasma_energy_of_free_electrons_eV": 4.42, "least_unscreened_plasma_energy_over_polarisations_eV": 4.3, "polarisation_of_plasmon_and_onset": "none, as they are those of the mean ε", "lowest_plasmon_eV": 13.05, "interband_onset_eV": null, "reflectance_percent": {"450 nm": 43, "550 nm": 41, "633 nm": 40, "650 nm": 39}, "permittivity_at_633_nm": {"ε1": 4.8, "ε2": 12}, "dip_in_reflectance": {"wavelength_nm": 720, "reflectance_percent": 36}, "interband_ε2": {"0.5 eV": 25, "0.75 eV": 9.6, "1 eV": 10, "1.25 eV": 11, "1.5 eV": 9.5, "2 eV": 12, "3 eV": 11, "5 eV": 7.3}, "colour_CIELAB": {"L*": 70, "a*": 0, "b*": -2, "C*": 2}, "sunlight_absorbed_by_an_opaque_piece_percent": 49, "daylight_through_a_10_nm_film_percent": 34, "width_of_hyperbolic_range_eV": 0.0, "absorption_of_a_small_sphere_in_water_um2_per_um3": {"400 to 700 nm": 17, "700 to 1350 nm": 11}, "mean_interband_ε2_from_800_to_2500_nm": 11}, "structure": {"cell": {"a": 4.755, "c": 23.435}, "sites": [["Sc", "6c", 0, 0, 0.1254], ["Sc", "6c", 0, 0, 0.3756], ["Au", "6c", 0, 0, 0.2548], ["Zn", "3a", 0, 0, 0], ["Ga", "3b", 0, 0, 0.5]], "relaxed_in": "r²SCAN", "starting_structure": "a calculated one from the Alexandria database"}, "ground_state": {"method": "r²SCAN", "program": "dft", "energy_above_hull_meV_per_atom": 26, "magnetic_order": "none"}, "notes_on_the_results": {"notes": ["The free electrons' plasma energy is 4.42 eV (4.5 across c and 4.3 along c). The mean ε₁ first rises through zero at 1.56 eV, but with an ε₂ of 9.6 that is too damped to count as a plasmon. The lowest zero that is sharp, or has little loss, is the plasmon at 13.05 eV.", "Up to 8 eV, the mean ε₂ of the transitions between bands has local peaks of 13 at 2.5 eV and 13 at 5.6 eV. It is already over 1 at 0.3 eV, the lowest energy that is looked at, so no onset is given. A clear window, in which it stays under 1 just above the plasmon, is looked for only where the plasmon lies under 5 eV.", "Between 0.5 and 5 eV, a small sphere of it in water absorbs with its most prominent peak at 4.88 eV, where its cross-section for each volume is 52 μm² per μm³ and ε is 0.65 + 7.5i. The sphere's plasmon needs ε₁ near −3.5 and a small ε₂.", "From 4.31 eV to 4.37 eV, ε₁ is negative for one polarisation and positive for another. But to count as hyperbolic it has to be larger in size than ε₂ in both, and no such range is 0.05 eV wide. Within that stretch it comes nearest at 4.34 eV, where ε is 0.21 + 10i across c and −0.30 + 10i along c."]}, "run_times": {"this_property": ["r²SCAN single point with independent-particle optics (8 atoms, 500 k-points, 120 bands, k·p interpolation between the k-points): 83 s on 4 vCPUs (AMD EPYC)."]}}